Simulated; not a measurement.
{"formula": "LaCu5", "space_group": "F-43m", "property": "optical response and colour of a metal", "method": {"name": "r²SCAN", "program": "dft", "known_error": "In our tests on 21 metals, its reflectance near 633 nm missed the measured one by 4 percentage points in the median, but by 19 to 28 in copper, TiN and AuAl₂, and in an earlier test by 38 in VN."}, "notes": ["The spectrum is that of independent particles, without local fields or spin–orbit coupling. The free electrons' damping isn't calculated, but taken as 0.1 eV. The transitions between bands are smeared by 0.1 eV, and their lifetimes, which would smooth peaks and dips, are left out.", "A reflectance is a flat surface's at normal incidence, and the colour is that of its mirror reflection in daylight. They and ε are means over polarisations. The film is free-standing and has that mean ε, and the sunlight is AM1.5G. The sphere is far smaller than the wavelength, and a value for a range is a mean over photon energy. The dip is the lowest clear local minimum from 390 to 750 nm, and its place is only rough.", "r²SCAN puts the filled d bands of Cu too high, so any transitions from them begin too low, in a true metal by some tenths of an eV. r²SCAN misplaces the f levels of La, so the transitions from or to them are unreliable.", "The lowest plasmon is taken as the first energy at which ε₁ rises through zero with an ε₂ under 2, or under 5 if that zero is sharp. The strongest peak of energy loss can lie far higher. Over 8 eV ε₁ often grazes zero, so the plasmon can be many eV wide, and another zero could have counted. Its energy hasn't been tested against measurement."], "caution": "The crystal's structure or ground state is in some doubt; see the notes after the results.", "values": {"unscreened_plasma_energy_of_free_electrons_eV": 3.67, "lowest_plasmon_eV": 11.04, "interband_onset_eV": null, "reflectance_percent": {"450 nm": 49, "550 nm": 57, "633 nm": 56, "650 nm": 56}, "permittivity_at_633_nm": {"ε1": -0.65, "ε2": 22}, "dip_in_reflectance": {"wavelength_nm": 440, "reflectance_percent": 48}, "interband_ε2": {"0.5 eV": 124, "0.75 eV": 44, "1 eV": 24, "1.25 eV": 15, "1.5 eV": 8.3, "2 eV": 22, "3 eV": 14, "5 eV": 8.9}, "plasmonic_quality_−ε1/ε2_at_633_nm": 0.03, "colour_CIELAB": {"L*": 80, "a*": -1, "b*": 6, "C*": 6}, "sunlight_absorbed_by_an_opaque_piece_percent": 40, "daylight_through_a_10_nm_film_percent": 24, "absorption_of_a_small_sphere_in_water_um2_per_um3": {"400 to 700 nm": 17, "700 to 1350 nm": 7.3}, "mean_interband_ε2_from_800_to_2500_nm": 34}, "structure": {"cell": {"a": 7.142}, "sites": [["La", "4a", 0, 0, 0], ["Cu", "4c", 0.25, 0.25, 0.25], ["Cu", "16e", 0.6225, 0.6225, 0.6225]], "relaxed_in": "r²SCAN", "starting_structure": "a calculated one from the Alexandria database"}, "ground_state": {"method": "r²SCAN", "program": "dft", "energy_above_hull_meV_per_atom": 50, "magnetic_order": "none"}, "notes_on_the_results": {"notes": ["The mean ε₁ first rises through zero at 1.51 eV, but with an ε₂ of 8.6 that is too damped to count as a plasmon. The lowest zero that is sharp, or has little loss, is the plasmon at 11.04 eV.", "Up to 8 eV, the mean ε₂ of the transitions between bands has local peaks of 24 at 1.8 eV and 9.7 at 5.3 eV. It is already over 1 at 0.3 eV, the lowest energy that is looked at, so no onset is given. A clear window, in which it stays under 1 just above the plasmon, is looked for only where the plasmon lies under 5 eV.", "Between 0.5 and 5 eV, a small sphere of it in water absorbs with its most prominent peak at 1.48 eV, where its cross-section for each volume is 18 μm² per μm³ and ε is −2.3 + 8.9i. By 5 eV that cross-section has risen further, to 46. The sphere's plasmon needs ε₁ near −3.5 and a small ε₂.", "The remaining notes are on the crystal's structure and ground state.", "The crystal lies 50 meV per atom above another structure of this formula, one from the Materials Project in space group P6/mmm."]}, "run_times": {"this_property": ["r²SCAN single point with independent-particle optics (6 atoms, 9×9×9 k-mesh, 95 bands, k·p interpolation between the k-points): 36 s on 4 vCPUs (AMD EPYC)."]}}